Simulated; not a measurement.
{"formula": "Rb4MgCl6", "space_group": "R-3c", "property": "spin–orbit splittings at the band edges", "method": {"name": "r²SCAN with spin–orbit coupling", "program": "dft", "known_error": "In our tests on 11 semiconductors with no atom heavier than tellurium, r²SCAN's split-off energies were typically 5% under the measured ones (in Carrier and Wei, arXiv:cond-mat/0403409), while its gaps are usually too narrow, and its spin splittings have had only one test against measurement (Sakano et al., arXiv:1205.3005)."}, "notes": ["The bands, and so the gap, were made self-consistent with spin–orbit coupling, with no atom moved.", "The crystal has an inversion, which with time reversal keeps every level twofold, so no band's spins are split.", "Coordinates of k are in the reciprocal axes of the conventional cell.", "The remaining notes are on the crystal's structure and ground state.", "The gap of a halide in r²SCAN+rVV10 is typically 25 to 35% too narrow, by our tests."], "values": {"r²SCAN_gap_without_the_coupling_eV": 5.58, "r²SCAN_gap_with_the_coupling_eV": 5.56, "valence_top_at": "near k = (0, 0, 0.25)", "conduction_bottom_at": "Γ", "valence_spin_splitting_meV": 0, "valence_spin_splitting_coefficient_α_eV_Å": 0, "conduction_spin_splitting_meV": 0, "conduction_spin_splitting_coefficient_α_eV_Å": 0}, "structure": {"cell": {"a": 12.202, "c": 15.452}, "sites": [["Rb", "6a", 0, 0, 0.25], ["Rb", "18e", 0.3688, 0, 0.25], ["Mg", "6b", 0, 0, 0], ["Cl", "36f", 0.0245, 0.1813, 0.405]], "relaxed_in": "r²SCAN+rVV10", "starting_structure": "a calculated one from the Alexandria database"}, "ground_state": {"method": "r²SCAN+rVV10", "program": "dft", "energy_above_hull_meV_per_atom": 0, "magnetic_order": "none"}, "notes_on_the_results": {"notes": ["Without the coupling, neither edge is a threefold level that lies clear of the other bands, so no split-off energy is given."]}, "run_times": {"this_property": ["r²SCAN single point, 2 runs (22 atoms): 20 s (3×3×3 k-mesh) and 24 s (54 k-points) on 4 vCPUs (Intel Xeon).", "r²SCAN single point with band energies (22 atoms, 3×3×3 k-mesh, bands at 28 k-points): 7 s on 16 vCPUs (AMD EPYC 9R45).", "r²SCAN single point with band energies (22 atoms, 3×3×3 k-mesh, bands at 20 k-points): 19 s on 4 vCPUs (Intel Xeon 6975P-C).", "r²SCAN+SOC single point with band energies (22 atoms, 3×3×3 k-mesh, with a search for the band edges over many further k-points): 23 s on 16 vCPUs (Intel Xeon).", "Together these used 12 vCPU-minutes."]}}